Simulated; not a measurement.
{"formula": "Ag3RuF7", "space_group": "Cm", "property": "effective masses", "method": {"name": "r²SCAN without spin–orbit coupling or phonons, as the bare bands' conductivity masses, averaged over each edge's carriers at 300 K", "program": "The DFT code and BoltzTraP2 26.3.1"}, "notes": ["A carrier's mass is the harmonic mean over directions.", "The distance to the next band is the least at one k-point, among the states within 0.1 eV of the edge.", "A density-of-states mass gives the effective density of states at 300 K, and can lie under the conductivity mass where a band isn't parabolic.", "Coordinates of k are in the reciprocal axes of the conventional cell.", "The remaining notes are on the crystal's structure and ground state.", "r²SCAN puts Cu's and Ag's filled d levels too high, so such a compound's gap is typically 1 to 2 eV too narrow, and can close."], "caution": "Some of these results are doubtful; see the notes after them.", "structure": {"cell": {"a": 7.731, "b": 7.372, "c": 6.245, "beta": 121.63}, "sites": [["Ag", "2a", 0, 0, 0], ["Ag", "4b", 0.002, 0.2347, 0.4359], ["Ru", "2a", 0.4604, 0, 0.923], ["F", "2a", 0.1583, 0, 0.7362], ["F", "2a", 0.3723, 0, 0.1783], ["F", "2a", 0.6384, 0, 0.7887], ["F", "4b", 0.1398, 0.3135, 0.1646], ["F", "4b", 0.3644, 0.2241, 0.7075]], "relaxed_in": "r²SCAN", "starting_structure": "a calculated one from the Alexandria database"}, "values": {"electron_mass_mₑ": 6.0, "electron_masses_by_direction_mₑ": {"at 11° from the normal to the bc plane": 4.4, "along b": 6.1, "at 11° from c": 9.2}, "electron_density_of_states_mass_mₑ": 5.3, "effective_density_of_conduction_states_at_300_K_per_cm3": 3.1e+20, "conduction_bottom_at": "zone-boundary point k = (1, 0, −0.5)", "distance_to_the_next_conduction_band_eV": 1.16, "hole_mass_mₑ": 5.2, "hole_masses_by_direction_mₑ": {"at 4° from a": 3.4, "along b": 4.2, "at 4° from the normal to the ab plane": 20}, "hole_density_of_states_mass_mₑ": 7.9, "effective_density_of_valence_states_at_300_K_per_cm3": 5.6e+20, "valence_top_at": "zone-boundary point k = (1, 0, −0.5)", "distance_to_the_next_valence_band_eV": 0.0}, "ground_state": {"method": "r²SCAN", "program": "dft", "energy_above_hull_meV_per_atom": 74, "magnetic_order": "none"}, "notes_on_the_results": {"notes": ["The gap of these bands, 0.96 eV, is well under HSE06's with spin–orbit coupling, 2.58, but HSE06 can overstate the gaps of such compounds, so either may be the nearer."], "on_the_method": {"known_error": "We have no test on bands as narrow as its electrons' and holes', whose masses depend strongly on the functional, and whose real carriers often hop as small polarons."}}, "run_times": {"this_property": ["r²SCAN single point with band energies, 4 runs (11 atoms, 144 k-points): from 12 s (bands at 109 k-points) to 29 s (bands at 320 k-points) on 16 vCPUs (AMD EPYC), summing to 85 s.", "BoltzTraP2, band interpolation and Boltzmann transport (11 atoms, 3 bands, 358 irreducible k-points): 5 s on 4 vCPUs (AMD EPYC).", "Together these used 23 vCPU-minutes."]}}